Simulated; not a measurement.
{"formula": "Mo2Rh2Pt5", "space_group": "C2/m", "property": "electric field gradients and quadrupole couplings", "method": {"name": "r²SCAN", "program": "dft", "known_error": "These runs use's own PAW data, which differ from the ground state's."}, "notes": ["The gradients are for atoms at rest. Vzz is the tensor's principal value of largest size. A coupling is the size of eQVzz/h, for the isotope's tabulated quadrupole moment Q (Stone, IAEA, INDC(NDS)-0833, 2021). A site's number counts its element's sites in the structure's order.", "Spin–orbit coupling is left out, which can move the gradients at and beside Pt. In our tests it moved some heavy elements' by next to nothing, and Bi's in Bi₂Se₃ by over half."], "caution": "Some of these results are doubtful; see the notes after them.", "structure": {"cell": {"a": 8.741, "b": 3.906, "c": 8.253, "beta": 108.44}, "sites": [["Mo", "4i", 0.0013, 0, 0.666], ["Rh", "4i", 0.3342, 0, 0.7764], ["Pt", "2a", 0, 0, 0], ["Pt", "4i", 0.336, 0, 0.4431], ["Pt", "4i", 0.3398, 0, 0.1164]], "relaxed_in": "r²SCAN", "starting_structure": "a calculated one from the Alexandria database"}, "values": {"sites": {"Mo": {"Vzz_1e21_V_per_m2": 2.85, "asymmetry": 0.21, "isotope": "95Mo", "quadrupole_coupling_size_MHz": 1.51, "highest_NQR_line_MHz": 0.45}, "Rh": {"Vzz_1e21_V_per_m2": -1.91, "asymmetry": 0.86}, "Pt1": {"Vzz_1e21_V_per_m2": 6.31, "asymmetry": 0.73, "Vzz_axis": "at 68° to its shortest bond (to Pt)"}, "Pt2": {"Vzz_1e21_V_per_m2": -4.07, "asymmetry": 0.99}, "Pt3": {"Vzz_1e21_V_per_m2": -5.6, "asymmetry": 0.25, "Vzz_axis": "at 35° to its shortest bond (to Rh)"}}}, "ground_state": {"method": "r²SCAN", "program": "dft", "energy_above_hull_meV_per_atom": 21, "magnetic_order": "none"}, "notes_on_the_results": {"notes": ["By Löwdin's projections in the DFT code, Pt1's d orbitals hold 8.88 electrons, and dxy + dx²−y² − (dxz + dyz)/2 − dz² is +0.05, with z along the axis of Vzz; Pt2's d orbitals hold 8.83 electrons, and dxy + dx²−y² − (dxz + dyz)/2 − dz² is −0.03, with z along the axis of Vzz; Pt3's d orbitals hold 8.91 electrons, and dxy + dx²−y² − (dxz + dyz)/2 − dz² is −0.02, with z along the axis of Vzz. These counts move charge from anions to cations, so they compare only between sites with like neighbours, and to about 0.03 electron. A positive imbalance makes Vzz more positive, but uneven p orbitals, which aren't counted, often outweigh it.", "The gradient at Pt1, Pt2 and Pt3 is what is left of large parts that cancel.", "At Mo and Rh, a coarser mesh of k-points may change the gradient by up to a quarter, or by 0.04 × 10²¹ V/m² where it is small.", "We haven't compared a gradient at Pt1, Pt2 and Pt3 with measurement, so the known error doesn't cover it.", "Where the asymmetry is near 1, Vzz's sign and axis say little."]}, "run_times": {"this_property": ["r²SCAN single point with electric field gradients (9 atoms, 3,456 k-points): 73 s on 16 vCPUs (Intel Xeon).", "r²SCAN single point with electric field gradients on a coarser k-mesh as a check (9 atoms, 1,512 k-points): 2.0 min on 4 vCPUs (Intel Xeon).", "r²SCAN single point (9 atoms, 675 k-points): 18 s on 16 vCPUs (AMD EPYC).", "Together these used 32 vCPU-minutes."]}}